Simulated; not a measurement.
{"step": "a step that breaks In1–O193, In81–O93, O94–Hf127, O113–Hf170, Hf183–O217 and H228–H229 and forms In81–O199, In82–H228, O93–Hf181, O94–H229, O98–Hf170, Hf127–O156 and Hf170–O198, which the search gave in place of Hf–O + H₂ → Hf–H + H–O", "site": "one of the stack's own Hf–O bonds", "place": "3.2 Å into the amorphous HfO₂ from interface 1, the upper cation-terminated (001) face of InAs under HfO₂", "stack": "HfO₂ on In-terminated InAs(001)", "model": "The clean cell has 227 atoms and is 12.2 × 12.2 Å in the plane. It repeats 16 Å of InAs and 12 Å of amorphous HfO₂, with no vacuum. The cell is a periodic stack of 16 Å of InAs(001), at its own r²SCAN lattice in the plane, and 12 Å of amorphous HfO₂, of about 9.9 g/cm³. The channel's two faces have 35 In–O and 2 In–H bonds. The film has just enough oxygen to close every shell. The learned potentials NEP89 and PET-MAD melted the film and cooled it over about 160 ps, with restraints that kept the faces' chosen bonds, the layers and a small dipole, and kept it from crystallising. It was chosen from several such quenches for a clean gap and a weak field in the channel, in r²SCAN. r²SCAN made and undid 24 defects in it, to let it settle, and relaxed its atoms and its period. A real interface has many local structures, and this is only one model.", "method": "Plane-wave PAW DFT in our DFT code, with waves that fade out about a cutoff of 510 eV and end at 561, the one k-point (¼, ¼, ¼) and 0.01 eV of Gaussian smearing. A model of springs sketched routes for this step, with its possible partners and the sides from which they meet. A learned potential followed those, and proposed 2 routes. The meta-GGA r²SCAN took a single point at each one's top, and relaxed the ends of the lowest 1, with all atoms free in a fixed lattice. It ran a climbing-image nudged elastic band of five inner images on 1 of them. The screened hybrid HSE06 then relaxed that route's ends and band again. The values in the double range-separated hybrid HISS are single points on HSE06's structures. The values in r²SCAN+rVV10 and the GGA RPBE are single points on r²SCAN's structures. The periodic images of each stage's fitted dipole are removed by this study's own model of layered dielectrics. Every functional's start, top and end were solved with a search for lower electronic states. This is one step at one site of one model, and another mechanism can be lower. The energies have no vibrations, tunnelling or temperature.", "known_errors": "Against 10 measured activation energies of H₂'s reaction with dangling bonds and of the H's loss, with zero-point terms, HSE06 was 0.35 eV off on average (16% of their size). That missed our marks, but beat predicting no change between like cases. The others' mean misses were: HISS 0.36 eV (17%), r²SCAN 0.39 eV (18%). At the Si and Ge of a channel, its barriers counted from H₂ in the gas were on average 0.33 eV too low (21%), and its energies to free an H atom 0.48 eV too high (18%). Some of the measured barriers count from H₂ dissolved in the oxide, which could move that first error by 0.1 eV (6%) either way. Those are all in Si, SiGe, SiC or SiO₂, and no other material's, passivant's or step's energy was checked. In 162 cases drawn at random, a wider search from another seed found a top over 0.1 eV lower in r²SCAN for 11, by up to 1.05 eV (65% of its barrier). In 124 cases, VASP's r²SCAN barrier on the same structures differed by 0.01 eV on average (0.9%).", "notes": ["The path was begun for the named step, so a more direct one between these ends can be much lower.", "In HSE06 and r²SCAN no part of the molecule ends on the bond's own Hf127.", "The two paths differ in whether In1–O193, Hf127–O156, Hf170–O198 and Hf170–H228 change, so some of the functionals' spread may come from that."], "conventions": "The reaction energy is the end's less the start's. Each is this route's own local minimum, with the reactants or the products side by side, and their lowest form can lie well under it. Atoms keep their numbers in the clean stack, but for added ones and the site's own H, which follow those, and z runs across the layers. Each near atom is given in one periodic image, so a bond may cross the cell's edge. An IAO charge is an atom's charge in our DFT code's intrinsic atomic orbitals.", "bonds_in_HSE06": {"broken": ["In1–O193", "In81–O93", "O94–Hf127", "O113–Hf170", "Hf183–O217", "H228–H229"], "formed": ["In81–O199", "In82–H228", "O93–Hf181", "O94–H229", "O98–Hf170", "Hf127–O156", "Hf170–O198"]}, "barrier_eV": {"HSE06": 0.85, "HISS": 1.0, "r²SCAN": 0.8, "r²SCAN+rVV10": 0.81, "RPBE": 0.64}, "reverse_barrier_eV": {"HSE06": 0.54, "HISS": 0.6, "r²SCAN": 0.46, "r²SCAN+rVV10": 0.49, "RPBE": 0.45}, "reaction_energy_eV": {"HSE06": 0.31, "HISS": 0.41, "r²SCAN": 0.34, "r²SCAN+rVV10": 0.32, "RPBE": 0.19}, "eV over the neutral site alone and H₂ in the gas": {"start": {"HSE06": 0.43, "HISS": 0.36, "r²SCAN": 0.35, "r²SCAN+rVV10": 0.23, "RPBE": 0.8}, "top": {"HSE06": 1.28, "HISS": 1.36, "r²SCAN": 1.14, "r²SCAN+rVV10": 1.04, "RPBE": 1.44}, "end": {"HSE06": 0.74, "HISS": 0.77, "r²SCAN": 0.68, "r²SCAN+rVV10": 0.55, "RPBE": 0.99}}, "agreement_of_the_functionals": {"spread_of_the_barrier": "0.36 eV, or 42% of HSE06's barrier", "all_give_the_reaction_energy_one_sign": true}, "paths": {"HSE06": {"distance_along_it_angstrom": [0.0, 1.97, 4.04, 5.88, 7.86, 9.93, 12.23], "uncorrected_energy_eV": [0.0, 0.38, 0.32, 0.42, 0.85, 0.52, 0.31], "lengths_angstrom": {"In1–O193": [2.39, 2.37, 2.4, 2.42, 2.42, 2.83, 2.94], "In81–O93": [2.17, 2.17, 2.69, 2.78, 2.96, 3.13, 3.05], "In81–O199": [3.58, 2.77, 2.36, 2.32, 2.22, 2.1, 2.19], "In82–H228": [4.54, 3.9, 3.62, 2.63, 1.94, 1.77, 1.77], "O93–Hf181": [3.86, 2.98, 2.19, 2.17, 2.13, 2.11, 2.13], "O94–Hf127": [2.28, 2.37, 3.35, 3.37, 3.25, 3.56, 3.43], "O94–H229": [4.29, 4.07, 4.21, 2.77, 1.32, 0.96, 0.98], "O98–Hf170": [3.7, 3.34, 2.4, 2.36, 2.36, 2.32, 2.38], "O113–Hf170": [2.29, 2.35, 3.07, 3.11, 3.08, 3.1, 3.06], "Hf127–O156": [2.86, 2.57, 2.18, 2.18, 2.19, 2.19, 2.2], "Hf127–H228": [5.01, 4.61, 4.57, 4.46, 3.8, 3.47, 3.69], "Hf170–O198": [3.16, 3.11, 2.74, 2.72, 2.67, 2.39, 2.72], "Hf183–O217": [2.41, 2.52, 2.71, 2.7, 2.79, 2.87, 2.87], "H228–H229": [0.75, 0.75, 0.75, 0.75, 0.92, 2.86, 3.52]}}, "r²SCAN": {"distance_along_it_angstrom": [0.0, 0.85, 3.14, 5.27, 7.75, 9.87, 12.14], "uncorrected_energy_eV": [0.0, 0.09, 0.34, 0.34, 0.8, 0.65, 0.35], "lengths_angstrom": {"In81–O93": [2.17, 2.17, 2.31, 2.51, 2.88, 3.05, 2.91], "In81–O199": [3.61, 3.54, 2.47, 2.34, 2.23, 2.13, 2.24], "In82–H228": [4.54, 4.3, 3.71, 3.33, 1.93, 1.77, 1.81], "O93–Hf181": [3.89, 3.83, 2.37, 2.21, 2.13, 2.11, 2.15], "O94–Hf127": [2.3, 2.32, 2.43, 3.33, 3.23, 3.54, 3.41], "O94–H229": [4.29, 4.39, 3.95, 3.21, 1.3, 0.97, 0.99], "O98–Hf170": [3.72, 3.69, 3.17, 2.38, 2.35, 2.34, 2.48], "O113–Hf170": [2.3, 2.3, 2.42, 3.06, 3.05, 3.03, 2.98], "Hf127–H228": [5.01, 4.85, 4.5, 4.16, 3.78, 3.48, 3.72], "Hf170–H228": [4.25, 3.69, 3.36, 3.02, 3.02, 3.35, 2.41], "Hf183–O217": [2.39, 2.39, 2.68, 2.65, 2.78, 2.86, 2.87], "H228–H229": [0.75, 0.75, 0.75, 0.74, 0.93, 2.98, 3.43]}}}, "hydrogen's_vibrations_in_r²SCAN": {"moving_atoms_with_all_others_held": ["H228", "H229"], "harmonic_modes_per_cm": {"start": [353, 444, 546, 671, 765, 4253], "top": ["479i", 501, 1009, 1229, 1442, 1954], "end": [607, 648, 731, 1168, 1507, 3222], "H₂ in the gas": [4437]}, "zero_point_energy_to_add_eV": {"barrier": {"H": -0.056, "D": -0.039}, "top_over_H₂_in_the_gas": {"H": 0.11, "D": 0.07}, "reverse_barrier": {"H": -0.108, "D": -0.077}, "reaction_energy": {"H": 0.053, "D": 0.037}}}, "rates": {"about": "Estimates as (kT/h) exp(−barrier/kT), with any zero-point term above, and with no entropy or tunnelling. They are for atoms that already lie as at that end, so the supply of a reactant isn't in them. A barrier under 0.15 eV has none, nor has a path with no top between its ends, or an end that is held or that lies over a dip. The isotope ratio is from the harmonic partition functions of the modes above. An error of 0.1 eV is a factor of 18 at 125 °C, and of 6 at 400 °C.", "forward at 125 °C": {"log10_per_second": {"HSE06": 2.9, "HISS": 1.0, "r²SCAN": 3.5, "r²SCAN+rVV10": 3.4, "RPBE": 5.5}, "spread_in_decades": 4.5, "rate_over_that_with_D_for_every_moving_H": 2.5}, "forward at 400 °C": {"log10_per_second": {"HSE06": 7.2, "HISS": 6.1, "r²SCAN": 7.6, "r²SCAN+rVV10": 7.5, "RPBE": 8.8}, "spread_in_decades": 2.7, "rate_over_that_with_D_for_every_moving_H": 2.1}, "reverse at 125 °C": {"log10_per_second": {"HSE06": 7.5, "HISS": 6.7, "r²SCAN": 8.5, "r²SCAN+rVV10": 8.1, "RPBE": 8.6}, "spread_in_decades": 1.9, "rate_over_that_with_D_for_every_moving_H": 2.8}, "reverse at 400 °C": {"log10_per_second": {"HSE06": 9.9, "HISS": 9.5, "r²SCAN": 10.5, "r²SCAN+rVV10": 10.3, "RPBE": 10.6}, "spread_in_decades": 1.1, "rate_over_that_with_D_for_every_moving_H": 2.1}}, "electrons_in_HSE06": {"gap of InAs, eV": 0.25, "start": {"iao_charges": {"H228": 0.03, "H229": 0.04, "O94": -0.73, "Hf127": 1.54}}, "top": {"iao_charges": {"H228": -0.17, "H229": 0.21, "O94": -0.76, "Hf127": 1.52}}, "end": {"iao_charges": {"H228": -0.21, "H229": 0.38, "O94": -0.76, "Hf127": 1.53}}}, "ends_in_HSE06": {"start": [{"atom": "H228", "bonds_angstrom": {"H229": 0.752}}, {"atom": "H229", "bonds_angstrom": {"H228": 0.752}}, {"atom": "O94", "bonds_angstrom": {"Hf170": 1.926, "Hf128": 2.11, "Hf127": 2.277}, "bond_angles_degrees": [86.7, 106.6, 164.5]}, {"atom": "Hf127", "bonds_angstrom": {"O113": 2.067, "O203": 2.08, "O129": 2.101, "O217": 2.172, "O226": 2.184, "O94": 2.277, "O161": 2.286}}], "end": [{"atom": "H228", "bonds_angstrom": {"In82": 1.769}}, {"atom": "H229", "bonds_angstrom": {"O94": 0.982}}, {"atom": "O94", "bonds_angstrom": {"H229": 0.982, "Hf170": 2.047, "Hf128": 2.323}, "bond_angles_degrees": [91.6, 107.7, 156.5]}, {"atom": "Hf127", "bonds_angstrom": {"O113": 2.008, "O203": 2.115, "O217": 2.159, "O129": 2.17, "O156": 2.2, "O226": 2.202, "O161": 2.264}}]}, "near_atoms_in_HSE06_angstrom": {"start": {"H229": [-1.14, -2.99, -0.31], "H228": [-1.68, -3.35, 0.06], "O94": [0.41, 0.78, 1.03], "In82": [-1.21, 0.62, -2.08], "Hf170": [1.56, -0.76, 1.0], "O90": [-0.38, 2.33, -1.22], "O217": [-2.02, 1.34, 1.29], "Hf128": [-0.43, 2.71, 0.79], "O143": [0.65, -2.51, 1.22], "O92": [2.39, -0.89, -0.84], "O226": [-1.68, -1.28, 2.38], "O199": [-1.64, -0.77, -0.69], "O113": [0.76, -0.69, 3.15], "Hf127": [-0.81, 0.64, 2.95], "Hf183": [-2.86, -0.85, 0.76], "O129": [0.06, 2.54, 2.77], "O99": [1.33, 3.74, 0.37], "O125": [3.27, -0.56, 2.0], "O97": [0.93, -4.02, -1.07], "O98": [5.1, -0.86, -0.07], "O123": [-3.54, -2.85, 1.04], "O198": [3.25, -3.41, 1.26], "O196": [2.94, 2.49, 2.81], "O161": [-2.16, 2.33, 3.71], "O194": [-1.4, -4.2, 2.47], "Hf209": [4.17, 0.92, 3.05], "O203": [-0.57, 0.32, 4.99], "O156": [-3.08, -0.06, 4.56], "In81": [-4.68, -2.18, -1.97], "Hf117": [2.79, 4.22, 1.73], "In84": [-1.05, -5.12, -1.34], "O93": [-4.47, -0.62, -0.47], "O96": [-0.16, -5.75, 0.53], "Hf181": [4.79, -2.09, 1.53], "O89": [-2.73, -5.55, 0.04], "O193": [5.73, 1.76, 9.69], "In1": [-5.02, 0.65, 11.22]}, "top, those over 0.1 Å from the start": {"H229": [0.0, 0.0, 0.0], "H228": [-0.61, -0.54, -0.42], "O94": [0.9, 0.65, 0.7], "In82": [-1.41, 0.41, -1.91], "Hf170": [2.17, -0.88, 0.78], "O90": [-0.42, 2.19, -1.17], "O217": [-1.91, 1.26, 1.26], "Hf128": [-0.21, 2.48, 0.87], "O143": [0.85, -2.37, 1.21], "O92": [2.54, -1.12, -1.2], "O226": [-1.88, -1.37, 2.25], "O199": [-3.02, -0.91, -1.1], "O113": [0.44, -0.6, 3.31], "Hf127": [-1.21, 0.52, 3.17], "Hf183": [-3.35, -1.08, 0.83], "O129": [-0.02, 2.28, 2.86], "O125": [3.15, -0.63, 2.46], "O98": [4.4, -0.31, 0.29], "O123": [-3.46, -3.06, 0.97], "O198": [3.44, -3.2, 1.12], "O196": [2.9, 2.6, 2.87], "O161": [-2.3, 2.45, 3.69], "Hf209": [4.05, 0.94, 3.2], "O203": [-0.66, 0.51, 5.21], "O156": [-2.94, -0.01, 4.41], "In81": [-4.36, -2.36, -2.12], "In84": [-0.93, -5.21, -1.34], "O93": [-5.39, -1.21, 0.41], "O96": [-0.02, -5.66, 0.57], "Hf181": [5.2, -2.02, 1.51], "O89": [-2.6, -5.64, 0.02]}, "end, those over 0.1 Å from the start": {"H229": [1.73, 1.47, 1.7], "H228": [-0.4, -0.53, -0.27], "O94": [1.31, 1.04, 0.92], "In82": [-1.18, 0.23, -1.66], "Hf170": [2.11, -0.83, 0.73], "O90": [-0.34, 2.2, -1.12], "O217": [-1.92, 1.33, 1.25], "Hf128": [-0.35, 2.67, 0.85], "O143": [0.83, -2.34, 1.19], "O92": [2.49, -1.08, -1.22], "O226": [-1.92, -1.34, 2.25], "O199": [-3.04, -0.99, -1.1], "O113": [0.42, -0.55, 3.26], "Hf127": [-1.25, 0.56, 3.15], "Hf183": [-3.39, -1.1, 0.81], "O129": [-0.07, 2.34, 2.83], "O99": [1.3, 3.84, 0.41], "O125": [3.15, -0.64, 2.4], "O98": [4.38, -0.31, 0.25], "O123": [-3.5, -3.06, 0.99], "O198": [3.41, -3.2, 1.1], "O196": [2.81, 2.54, 2.79], "O161": [-2.34, 2.47, 3.69], "Hf209": [4.04, 0.93, 3.19], "O203": [-0.69, 0.52, 5.19], "O156": [-2.97, 0.02, 4.41], "In81": [-4.34, -2.39, -2.17], "Hf117": [2.76, 4.34, 1.73], "In84": [-0.95, -5.2, -1.37], "O93": [-5.42, -1.2, 0.42], "O96": [-0.08, -5.61, 0.56], "Hf181": [5.14, -2.0, 1.49], "O89": [-2.64, -5.61, 0.01], "O193": [5.56, 1.89, 9.69], "In1": [-4.73, 0.54, 11.44]}}, "run_times": ["r²SCAN relaxation in our DFT code (227 atoms): 196 s on 16 vCPUs (AMD EPYC).", "r²SCAN single point with a search for lower states in our DFT code, 4 runs (227 to 229 atoms): 218 to 411 s each on 32 vCPUs (AMD EPYC, Intel Xeon).", "sketches of the reaction's routes from a model of springs: 5 s on 2 vCPUs (AMD EPYC).", "searches for saddles and their ends with a learned potential, and not DFT (229 atoms): 128 s on one shared H100.", "r²SCAN single point in our DFT code, 2 runs (229 atoms): 137 to 222 s each on 16 vCPUs (Intel Xeon).", "r²SCAN relaxation of a reaction's end in our DFT code, 2 runs (229 atoms): 697 to 947 s each on 16 vCPUs (AMD EPYC 9755, Intel Xeon).", "r²SCAN elastic band in our DFT code (229 atoms): 6,119 s on 32 vCPUs (Intel Xeon).", "HSE06 relaxation in our DFT code (227 atoms): 31 s on one H200.", "HSE06 single point with a search for lower states in our DFT code (227 atoms): 84 s on one H200.", "HSE06 relaxation of a reaction's end in our DFT code, 2 runs (229 atoms): 539 to 960 s each on 32 vCPUs (AMD EPYC).", "HSE06 elastic band in our DFT code (229 atoms): 344 s on one H100.", "HSE06 single point with a search for lower states in our DFT code, 3 runs (229 atoms): 86 s each on one H100.", "HISS single point with a search for lower states in our DFT code, 3 runs (229 atoms): 103 to 104 s each on one H100.", "HISS single point with a search for lower states in our DFT code (227 atoms): 124 s on one H200.", "RPBE single point with a search for lower states in our DFT code, 4 runs (227 to 229 atoms): 130 to 186 s each on 32 vCPUs (AMD EPYC).", "r²SCAN+rVV10 single point with a search for lower states in our DFT code, 4 runs (227 to 229 atoms): 142 to 210 s each on 32 vCPUs (AMD EPYC).", "r²SCAN displacements of hydrogen in our DFT code, 3 runs (229 atoms): 1,063 to 1,402 s each on 16 vCPUs (AMD EPYC 9755, Intel Xeon, Intel Xeon 6975P-C)."]}